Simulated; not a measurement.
{"series": "recombinative desorption, as the site's atoms change (reaction: Cl* + H* → HCl(g); crystal: Si; face: (001)-2×1; cover of the other sites: none; site: neighbouring atoms of two dimers in one row)", "what_changes": "the site's atoms", "about": "These values are gathered from the members' own records, and the series may have further members that aren't given here. A pair of members is compared in the methods that have both. The methods disagree on it if two put it in opposite orders, each by more than any stated margin, and it's otherwise too close to tell if one is within that margin. Signs are counted likewise. A percentage is null where the mean size is within the margin. Agreement between methods doesn't show that they're right.", "quantities": [{"quantity": "the barrier from the lowest earlier minimum on the surface to the saddle, in eV", "methods_and_checks": ["Plane-wave PAW DFT on slabs in the DFT code, with no zero-point terms. A learned potential proposed the structures, r²SCAN+rVV10 converged them, and any other method is a single point on those. This sort of step missed our check against measurements. Against 6 measured barriers to the desorption of H₂ from Si, Ge and diamond, and of HCl and HBr from Ge, with zero-point terms added and the lowest of our mechanisms for each, r²SCAN+rVV10 was off by 0.33 eV on average (15% of their mean size), and too high in 4. On the same structures the error was 0.34 eV (15%) in HSE06-D3(BJ), 0.43 eV (19%) in rev-vdW-DF2, 0.49 eV (21%) in RPBE. Of 8 differences over 0.3 eV between those cases, r²SCAN+rVV10 had the right sign in 8, and was off by 0.63 eV (39%) on average. Most of the references rest on desorption peaks with an assumed prefactor, and are uncertain by about 15%. The largest misses, on diamond, are each for one mechanism. RPBE has no dispersion term, so can put a state that dispersion binds, as it does a large adsorbed molecule, far too high. The methods' agreement is therefore also counted without it."], "members": [{"member": "at neighbouring atoms of two dimers in one row (Ge–Cl and Ge–H)", "note": "Its own record lists a doubt.", "r²SCAN+rVV10": 1.44, "HSE06-D3(BJ)": 1.37, "rev-vdW-DF2": 1.01, "RPBE": 1.06}, {"member": "at neighbouring atoms of two dimers in one row (Si–Cl and C–H)", "note": "Its own record lists a doubt. ", "r²SCAN+rVV10": 2.6, "HSE06-D3(BJ)": 2.62, "rev-vdW-DF2": 2.21, "RPBE": 2.37}, {"member": "at neighbouring atoms of two dimers in one row (Si–Cl and Ge–H)", "note": "No path was found."}, {"member": "at neighbouring atoms of two dimers in one row (Si–Cl and Si–H)", "note": "The path rises with no saddle."}, {"member": "at neighbouring atoms of two dimers in one row (Si–Cl and Sn–H)", "note": "Its own record lists a doubt. Its saddle is very loose, or another motion's.", "r²SCAN+rVV10": 1.87, "HSE06-D3(BJ)": 1.75, "rev-vdW-DF2": 1.38, "RPBE": 1.42}], "agreement": {"margin": 0.03, "all methods but RPBE": {"on_each_member's_sign": {"agree": 3, "disagree": 0}, "on_each_pair's_order": {"agree": 3, "disagree": 0}}, "all methods": {"on_each_member's_sign": {"agree": 3, "disagree": 0}, "on_each_pair's_order": {"agree": 3, "disagree": 0}}, "HSE06-D3(BJ) against r²SCAN+rVV10": {"on_each_member's_sign": {"agree": 3, "disagree": 0}, "on_each_pair's_order": {"agree": 3, "disagree": 0}, "mean_difference": -0.0567, "mean_absolute_difference_as_percent_of_the_mean_size": 3.6, "mean_absolute_difference_in_changes_between_members_as_percent_of_their_mean_size": 12.1}, "rev-vdW-DF2 against r²SCAN+rVV10": {"on_each_member's_sign": {"agree": 3, "disagree": 0}, "on_each_pair's_order": {"agree": 3, "disagree": 0}, "mean_difference": -0.437, "mean_absolute_difference_as_percent_of_the_mean_size": 22.2, "mean_absolute_difference_in_changes_between_members_as_percent_of_their_mean_size": 8.6}, "RPBE against r²SCAN+rVV10": {"on_each_member's_sign": {"agree": 3, "disagree": 0}, "on_each_pair's_order": {"agree": 3, "disagree": 0}, "mean_difference": -0.353, "mean_absolute_difference_as_percent_of_the_mean_size": 17.9, "mean_absolute_difference_in_changes_between_members_as_percent_of_their_mean_size": 19.0}}}, {"quantity": "the largest rise on the whole way from the reactants to the products, any desorption included, in eV", "methods_and_checks": ["Plane-wave PAW DFT on slabs in the DFT code, with no zero-point terms. A learned potential proposed the structures, r²SCAN+rVV10 converged them, and any other method is a single point on those. This sort of step missed our check against measurements. Against 6 measured barriers to the desorption of H₂ from Si, Ge and diamond, and of HCl and HBr from Ge, with zero-point terms added and the lowest of our mechanisms for each, r²SCAN+rVV10 was off by 0.33 eV on average (15% of their mean size), and too high in 4. On the same structures the error was 0.34 eV (15%) in HSE06-D3(BJ), 0.43 eV (19%) in rev-vdW-DF2, 0.49 eV (21%) in RPBE. Of 8 differences over 0.3 eV between those cases, r²SCAN+rVV10 had the right sign in 8, and was off by 0.63 eV (39%) on average. Most of the references rest on desorption peaks with an assumed prefactor, and are uncertain by about 15%. The largest misses, on diamond, are each for one mechanism. RPBE has no dispersion term, so can put a state that dispersion binds, as it does a large adsorbed molecule, far too high. The methods' agreement is therefore also counted without it."], "members": [{"member": "at neighbouring atoms of two dimers in one row (Ge–Cl and Ge–H)", "note": "Its own record lists a doubt.", "r²SCAN+rVV10": 1.86, "HSE06-D3(BJ)": 1.77, "rev-vdW-DF2": 1.36, "RPBE": 1.06}, {"member": "at neighbouring atoms of two dimers in one row (Si–Cl and C–H)", "note": "Its own record lists a doubt.", "r²SCAN+rVV10": 2.87, "HSE06-D3(BJ)": 2.85, "rev-vdW-DF2": 2.48, "RPBE": 2.37}, {"member": "at neighbouring atoms of two dimers in one row (Si–Cl and Ge–H)", "note": "No path was found."}, {"member": "at neighbouring atoms of two dimers in one row (Si–Cl and Si–H)", "note": "No saddle was found.", "r²SCAN+rVV10": 2.8, "HSE06-D3(BJ)": 2.67, "rev-vdW-DF2": 2.35, "RPBE": 2.03}, {"member": "at neighbouring atoms of two dimers in one row (Si–Cl and Sn–H)", "note": "Its own record lists a doubt.", "r²SCAN+rVV10": 1.93, "HSE06-D3(BJ)": 1.83, "rev-vdW-DF2": 1.44, "RPBE": 1.44}], "agreement": {"margin": 0.03, "all methods but RPBE": {"on_each_member's_sign": {"agree": 4, "disagree": 0}, "on_each_pair's_order": {"agree": 6, "disagree": 0}}, "all methods": {"on_each_member's_sign": {"agree": 4, "disagree": 0}, "on_each_pair's_order": {"agree": 6, "disagree": 0}}, "HSE06-D3(BJ) against r²SCAN+rVV10": {"on_each_member's_sign": {"agree": 4, "disagree": 0}, "on_each_pair's_order": {"agree": 6, "disagree": 0}, "mean_difference": -0.085, "mean_absolute_difference_as_percent_of_the_mean_size": 3.6, "mean_absolute_difference_in_changes_between_members_as_percent_of_their_mean_size": 8.7}, "rev-vdW-DF2 against r²SCAN+rVV10": {"on_each_member's_sign": {"agree": 4, "disagree": 0}, "on_each_pair's_order": {"agree": 6, "disagree": 0}, "mean_difference": -0.457, "mean_absolute_difference_as_percent_of_the_mean_size": 19.3, "mean_absolute_difference_in_changes_between_members_as_percent_of_their_mean_size": 9.5}, "RPBE against r²SCAN+rVV10": {"on_each_member's_sign": {"agree": 4, "disagree": 0}, "on_each_pair's_order": {"agree": 6, "disagree": 0}, "mean_difference": -0.64, "mean_absolute_difference_as_percent_of_the_mean_size": 27.1, "mean_absolute_difference_in_changes_between_members_as_percent_of_their_mean_size": 30.8}}}, {"quantity": "the reaction energy, in eV", "methods_and_checks": ["Plane-wave PAW DFT on slabs in the DFT code, with no zero-point terms. A learned potential proposed the structures, r²SCAN+rVV10 converged them, and any other method is a single point on those. This sort of step missed our check against measurements. Against 6 measured barriers to the desorption of H₂ from Si, Ge and diamond, and of HCl and HBr from Ge, with zero-point terms added and the lowest of our mechanisms for each, r²SCAN+rVV10 was off by 0.33 eV on average (15% of their mean size), and too high in 4. On the same structures the error was 0.34 eV (15%) in HSE06-D3(BJ), 0.43 eV (19%) in rev-vdW-DF2, 0.49 eV (21%) in RPBE. Of 8 differences over 0.3 eV between those cases, r²SCAN+rVV10 had the right sign in 8, and was off by 0.63 eV (39%) on average. Most of the references rest on desorption peaks with an assumed prefactor, and are uncertain by about 15%. The largest misses, on diamond, are each for one mechanism. RPBE has no dispersion term, so can put a state that dispersion binds, as it does a large adsorbed molecule, far too high. The methods' agreement is therefore also counted without it."], "members": [{"member": "at neighbouring atoms of two dimers in one row (Ge–Cl and Ge–H)", "note": "Its own record lists a doubt.", "r²SCAN+rVV10": 1.86, "HSE06-D3(BJ)": 1.77, "rev-vdW-DF2": 1.36, "RPBE": 1.03}, {"member": "at neighbouring atoms of two dimers in one row (Si–Cl and C–H)", "note": "Its own record lists a doubt.", "r²SCAN+rVV10": 2.87, "HSE06-D3(BJ)": 2.85, "rev-vdW-DF2": 2.48, "RPBE": 2.21}, {"member": "at neighbouring atoms of two dimers in one row (Si–Cl and Ge–H)", "r²SCAN+rVV10": 2.35, "HSE06-D3(BJ)": 2.24, "rev-vdW-DF2": 1.85, "RPBE": 1.51}, {"member": "at neighbouring atoms of two dimers in one row (Si–Cl and Si–H)", "r²SCAN+rVV10": 2.8, "HSE06-D3(BJ)": 2.67, "rev-vdW-DF2": 2.35, "RPBE": 2.03}, {"member": "at neighbouring atoms of two dimers in one row (Si–Cl and Sn–H)", "note": "Its own record lists a doubt.", "r²SCAN+rVV10": 1.93, "HSE06-D3(BJ)": 1.83, "rev-vdW-DF2": 1.44, "RPBE": 1.11}], "agreement": {"margin": 0.03, "all methods but RPBE": {"on_each_member's_sign": {"agree": 5, "disagree": 0}, "on_each_pair's_order": {"agree": 10, "disagree": 0}}, "all methods": {"on_each_member's_sign": {"agree": 5, "disagree": 0}, "on_each_pair's_order": {"agree": 10, "disagree": 0}}, "HSE06-D3(BJ) against r²SCAN+rVV10": {"on_each_member's_sign": {"agree": 5, "disagree": 0}, "on_each_pair's_order": {"agree": 10, "disagree": 0}, "mean_difference": -0.09, "mean_absolute_difference_as_percent_of_the_mean_size": 3.8, "mean_absolute_difference_in_changes_between_members_as_percent_of_their_mean_size": 8.3}, "rev-vdW-DF2 against r²SCAN+rVV10": {"on_each_member's_sign": {"agree": 5, "disagree": 0}, "on_each_pair's_order": {"agree": 10, "disagree": 0}, "mean_difference": -0.466, "mean_absolute_difference_as_percent_of_the_mean_size": 19.7, "mean_absolute_difference_in_changes_between_members_as_percent_of_their_mean_size": 9.3}, "RPBE against r²SCAN+rVV10": {"on_each_member's_sign": {"agree": 5, "disagree": 0}, "on_each_pair's_order": {"agree": 10, "disagree": 0}, "mean_difference": -0.784, "mean_absolute_difference_as_percent_of_the_mean_size": 33.2, "mean_absolute_difference_in_changes_between_members_as_percent_of_their_mean_size": 14.5}}}]}